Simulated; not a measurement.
{"material": "HfO2 with Al on 12.5% of the cation sites and W on 6.25% of the cation sites, stress-free", "series": ["Fluorite oxides with 4 Al on cation sites and 2 W on cation sites, in a cell of 32 formula units, stress-free: the host changes", "HfO2 with 2n Al on cation sites and n W on cation sites, in a cell of 32 formula units, stress-free: the number n changes", "HfO2 with 4 X on cation sites and 2 W on cation sites, in a cell of 32 formula units, stress-free: the element X changes"], "method": "Plane-wave PAW DFT in our DFT code, with static nuclei, in a neutral periodic cell of 32 formula units, Hf26Al4W2O64. Structures were searched with the learned potential PET-MAD, which also proposed the steps, and relaxed on r²SCAN+rVV10's forces at the k-point (¼, ¼, ¼). Values in r²SCAN, PBEsol and LDA are each relaxed again in that functional, on its own lattice, and HSE06's are single points on the r²SCAN+rVV10 structures. Energies, gaps and charges are taken on four k-points that include Γ, after a search for lower electronic states, which also tries spin in the main method, and in the others if the gap is narrow. A gap is between the last filled and the first empty level there, a defect's included. The smooth cutoff is centred at 570 eV, or 510 eV in HSE06. The cell's edges are free and its angles held. The polar phase's long axis is a, its polar and spacer layers alternate along b, and its polar axis is c. Space groups are those of the pure oxides. The starting state was tested for a plateau by relaxing its atoms further, towards 0.001 eV/Å, and then its cell if they moved, and any fall of over 0.5 meV per formula unit was kept. The reversed states and any minimum on a route weren't tested so. The cations are in one fixed quasi-random arrangement. Coordinations are Hoppe's effective ones, with their weighted bond lengths. The dopants' and vacancies' sites aren't searched again in the reversed state, so it can differ in energy. Uniform reversal is a climbing elastic band on which the rows of anions along c are held in step, as is the ions' net shift along a and b. The atoms are otherwise free. A barrier is its top over the starting state. That top wasn't tested for a second unstable direction, so a lower way may lie beside it. The polarisation is half the charge that a reversal moves along c, by Berry phases. Those phases, and the images' and the reversed state's energies, are at (¼, ¼, ¼). The steepest slope is the field along c at which the band's own path would run downhill throughout. Nothing is relaxed in a field, so it only estimates the intrinsic coercive field. Real films switch by nuclei and moving walls, at lower fields. The free path holds no atoms, and its barrier depends on the cell's size. It was searched with PET-MAD, on which its way between the saddles rests. The other methods have only the saddle that is highest in the main one.", "known_errors": ["The checks against measurements give mean differences, for r²SCAN+rVV10 unless another method is named. Our marks were set beforehand. A value's is in brackets, and changes between compositions or stresses have to be within 50% of their size, with 80% going the right way.", "The polarisation by the tetragonal route, against spontaneous ones inferred from Y-doped HfO2 films: 12% off on 3 values (mark 20%). This met our marks.", "That polarisation, against √3 times the remanent one of (111) HfO2 films with Ce, Y or Zr: 2.1 times as large on 5 values (mark 20%); the changes are 46% off; 2 of 2 go the right way. This missed our marks. A remanent value counts only the part of a film that is polar and switches.", "The steepest slope of a uniform reversal's energy against its polarisation, on the route where it's least, against the coercive fields along c of (111) HfO2 films with Ce, Y or Zr: 7.7 times as large on 5 values (mark 50%). This missed our marks. Films switch by nuclei and moving walls.", "Barriers have no measured values. Other dopants weren't checked, nor the effects of vacancies or strain.", "VASP's r²SCAN+rVV10 differs by 4% on 22 barriers (of 74 meV per formula unit on average).", "In undoped crystals, on 24 barriers (of 106 meV per formula unit on average), the differences from the RPA are 5% for r²SCAN+rVV10, 7% for r²SCAN, 5% for PBEsol, 9% for LDA and 12% for HSE06.", "The free path is searched twice, the second time harder, and the lower sound one is kept. ", "Our DFT code warns that the Berry phases' mesh is coarse, but 2×2×4 k-points changed 15 polarisations by 0.3% at most.", "Another quasi-random arrangement of the dopants changed 48 uniform barriers by 11% on average, and 37 meV per formula unit at most."], "doubts": ["Some of these results are doubtful; see the notes after them."], "starting_state": {"r²SCAN+rVV10": {"a_b_c_A": [5.257, 4.966, 5.013], "volume_per_cation_site_A3": 32.72, "by_element": {"Al": {"coordination": 5.1, "bond_A": 1.928, "bader_charge_e": 2.6}, "Hf": {"coordination": 6.4, "bond_A": 2.113, "bader_charge_e": 2.73}, "W": {"coordination": 5.1, "bond_A": 1.89, "bader_charge_e": 3.12}, "O": {"coordination": 3.0, "bond_A": 2.066, "bader_charge_e": -1.37}}, "mean_anion_shifts_from_fluorite_A": {"tetragonal_along_a": 0.397, "polar_along_c": 0.195, "antipolar_along_c": 0.279}}, "gap_eV": {"r²SCAN+rVV10": 2.7, "HSE06": 3.75}}, "uniform_reversal": {"by the tetragonal structure": {"motion": "The threefold oxygens go back through their fluorite sites, and the same layers end polar.", "barrier_meV_per_formula_unit": {"r²SCAN+rVV10": 14.9, "PBEsol": 16.1, "LDA": 29.3, "HSE06": 6.0}, "HSE06_along_the_band": {"about": "The r²SCAN+rVV10 top is image 2, where the start is 0. HSE06 was run on each inner image whose r²SCAN+rVV10 energy over the start is positive and exceeds 80% of HSE06's at that top, and its highest counts as its top. Its own path wasn't relaxed.", "energy_by_image_meV_per_formula_unit": {"1": 5.1, "2": 6.0, "3": -1.9}}, "polarisation_uC_per_cm2": {"r²SCAN+rVV10": 40.0, "PBEsol": 41.3, "LDA": 48.5}, "steepest_slope_as_a_field_there_and_back_MV_per_cm": {"r²SCAN+rVV10": [15.5, 21.7], "PBEsol": [14.5, 22.2], "LDA": [12.7, 25.7]}, "reversed_state's_energy_meV_per_formula_unit": {"r²SCAN+rVV10": -14.9, "PBEsol": -14.2, "LDA": -15.1}, "r²SCAN+rVV10": {"tetragonal_minimum": "a distorted one, in which only 50% of the Hf and Zr that could have eight bonds keep them", "note": "A structure on the way lies below both polar states, so they're only metastable against it.", "anions'_mean_travel_against_the_cations_A": 0.431, "effective_charge_of_an_anion_over_that_travel_e": -1.9, "images": {"charge_switched_uC_per_cm2": [0.0, 6.7, 13.5, 18.7, 26.2, 32.9, 37.3, 38.4, 39.6, 42.9, 47.3, 54.1, 67.4, 72.5, 80.1], "energy_meV_per_formula_unit": [0.0, 9.2, 14.9, 10.5, -1.1, -15.5, -25.5, -32.9, -39.0, -30.6, -18.5, -11.4, -8.5, -10.3, -14.9], "largest_force_left_eV_per_A": 0.07}}, "top": {"r²SCAN+rVV10": {"a_b_c_A": [5.293, 4.986, 5.013], "volume_per_cation_site_A3": 33.08, "by_element": {"Al": {"coordination": 4.6, "bond_A": 1.882, "bader_charge_e": 2.59}, "Hf": {"coordination": 6.1, "bond_A": 2.104, "bader_charge_e": 2.73}, "W": {"coordination": 5.0, "bond_A": 1.881, "bader_charge_e": 3.13}, "O": {"coordination": 2.8, "bond_A": 2.047, "bader_charge_e": -1.37}}, "mean_anion_shifts_from_fluorite_A": {"tetragonal_along_a": 0.407, "polar_along_c": 0.123, "antipolar_along_c": 0.193}}, "gap_eV": {"r²SCAN+rVV10": 2.96, "HSE06": 4.03}}}, "with the layers changing roles": {"motion": "The spacer layers turn polar as the polar ones turn into spacers. Halfway is the Pbcn structure, or the tetragonal one where the antipolar shift vanishes.", "barrier_meV_per_formula_unit": {"r²SCAN+rVV10": 12.7}, "HSE06_along_the_band": {"about": "The r²SCAN+rVV10 top is image 3, where the start is 0. HSE06 was run on each inner image whose r²SCAN+rVV10 energy over the start is positive and exceeds 80% of HSE06's at that top, and its highest counts as its top. Its own path wasn't relaxed.", "energy_by_image_meV_per_formula_unit": {"1": -3.0, "2": -4.5, "3": -9.0, "4": -27.0}}, "polarisation_uC_per_cm2": {"r²SCAN+rVV10": 34.7, "PBEsol": 37.7, "LDA": 45.1}, "steepest_slope_as_a_field_there_and_back_MV_per_cm": {"r²SCAN+rVV10": [6.7, 11.4], "PBEsol": [6.3, 12.1]}, "reversed_state's_energy_meV_per_formula_unit": {"r²SCAN+rVV10": -24.9, "PBEsol": -22.9, "LDA": -17.4}, "no_field": "In LDA the band takes another way, or is too irregular for one.", "antipolar_shift_near_halfway_A": {"r²SCAN+rVV10": 0.36, "PBEsol": 0.35, "LDA": 0.09}, "r²SCAN+rVV10": {"anions'_mean_travel_against_the_cations_A": 0.367, "effective_charge_of_an_anion_over_that_travel_e": -1.93, "images": {"charge_switched_uC_per_cm2": [0.0, 9.0, 17.0, 22.8, 31.4, 37.1, 40.6, 41.2, 44.0, 49.4, 55.7, 62.7], "energy_meV_per_formula_unit": [0.0, 4.9, 11.0, 12.8, 5.6, -6.7, -13.4, -12.4, -9.2, -7.8, -11.4, -19.7, -24.9], "largest_force_left_eV_per_A": 0.05}}, "top": {"r²SCAN+rVV10": {"a_b_c_A": [5.415, 4.938, 5.052], "volume_per_cation_site_A3": 33.77, "by_element": {"Al": {"coordination": 5.2, "bond_A": 1.919, "bader_charge_e": 2.6}, "Hf": {"coordination": 5.8, "bond_A": 2.084, "bader_charge_e": 2.73}, "W": {"coordination": 5.2, "bond_A": 1.885, "bader_charge_e": 3.15}, "O": {"coordination": 2.8, "bond_A": 2.039, "bader_charge_e": -1.37}}, "mean_anion_shifts_from_fluorite_A": {"tetragonal_along_a": 0.471, "polar_along_c": 0.083, "antipolar_along_c": 0.309}}, "gap_eV": {"r²SCAN+rVV10": 3.01, "HSE06": 4.04}}}, "across the cation planes": {"motion": "The threefold oxygens go on through a plane of cations, by the Pbcm structure. That moves charge the opposite way to the other two routes.", "barrier_meV_per_formula_unit": {"r²SCAN+rVV10": 171.3, "PBEsol": 166.0, "LDA": 151.8, "HSE06": 204.8}, "polarisation_uC_per_cm2": {"r²SCAN+rVV10": 81.6, "PBEsol": 80.6, "LDA": 77.0}, "steepest_slope_as_a_field_there_and_back_MV_per_cm": {"r²SCAN+rVV10": [17.4, 16.6], "PBEsol": [17.7, 16.2], "LDA": [17.1, 15.6]}, "reversed_state's_energy_meV_per_formula_unit": {"r²SCAN+rVV10": 0.3, "PBEsol": -0.2, "LDA": -1.2}, "r²SCAN+rVV10": {"anions'_mean_travel_against_the_cations_A": 0.814, "effective_charge_of_an_anion_over_that_travel_e": -2.05, "images": {"charge_switched_uC_per_cm2": [0.0, 9.5, 22.2, 38.3, 58.1, 80.3, 103.2, 123.9, 140.0, 153.3, 163.1], "energy_meV_per_formula_unit": [0.0, 7.9, 40.8, 94.6, 147.4, 171.3, 147.6, 101.9, 57.2, 13.7, 0.3], "largest_force_left_eV_per_A": 0.07}}, "top": {"r²SCAN+rVV10": {"a_b_c_A": [5.195, 4.897, 4.963], "volume_per_cation_site_A3": 31.56, "by_element": {"Al": {"coordination": 5.1, "bond_A": 1.927, "bader_charge_e": 2.59}, "Hf": {"coordination": 6.4, "bond_A": 2.118, "bader_charge_e": 2.71}, "W": {"coordination": 5.6, "bond_A": 1.935, "bader_charge_e": 3.12}, "O": {"coordination": 3.0, "bond_A": 2.065, "bader_charge_e": -1.36}}, "mean_anion_shifts_from_fluorite_A": {"tetragonal_along_a": 0.368, "polar_along_c": 0.575, "antipolar_along_c": 0.601}}, "gap_eV": {"r²SCAN+rVV10": 2.24, "HSE06": 3.27}}}}, "easiest_uniform_route": {"r²SCAN+rVV10": "with the layers changing roles"}, "lowest_free_path_found": {"search": "PET-MAD relaxed 14 paths, towards 3 reversed states. The one that was kept, by its r²SCAN+rVV10 top, began as the route by the tetragonal structure, taken as a moving front. It has 1 high summit in PET-MAD, of which r²SCAN+rVV10 refined 1.", "barrier_meV_per_formula_unit": {"r²SCAN+rVV10": 4.0, "PBEsol": 4.2, "LDA": 5.8, "HSE06": 1.8}, "note": "Its rows of oxygen are in step at its top, as at a saddle of uniform reversal, though a single atom can lead the motion there. That top is lower than the bands above found.", "PET-MAD": {"deepest_well_on_the_way_under_both_polar_states_meV_per_formula_unit": 32}, "r²SCAN+rVV10": {"barrier_eV_per_cell": 0.13, "rows_of_oxygen_at_the_top": {"under a fifth of the way": 8, "on their way": 0, "over four fifths of the way": 0}}, "top": {"r²SCAN+rVV10": {"a_b_c_A": [5.27, 4.971, 5.012], "volume_per_cation_site_A3": 32.83, "by_element": {"Al": {"coordination": 4.9, "bond_A": 1.906, "bader_charge_e": 2.6}, "Hf": {"coordination": 6.3, "bond_A": 2.11, "bader_charge_e": 2.73}, "W": {"coordination": 5.0, "bond_A": 1.888, "bader_charge_e": 3.12}, "O": {"coordination": 2.9, "bond_A": 2.06, "bader_charge_e": -1.37}}, "mean_anion_shifts_from_fluorite_A": {"tetragonal_along_a": 0.401, "polar_along_c": 0.167, "antipolar_along_c": 0.251}}, "gap_eV": {"r²SCAN+rVV10": 2.63, "HSE06": 3.68}}}, "changes": {"from": "HfO2, stress-free", "the barrier to uniform reversal by the tetragonal structure, in meV per formula unit": {"r²SCAN+rVV10": -70.7, "PBEsol": -63.7, "LDA": -49.6, "HSE06": -74.2, "methods_agree_on_the_sign": "yes among these, but the polar phase isn't kept in r²SCAN"}, "the barrier to uniform reversal with the layers changing roles, in meV per formula unit": {"r²SCAN+rVV10": -80.1, "methods_agree_on_the_sign": "yes among these, but the polar phase isn't kept in r²SCAN, and there is no value in LDA"}, "the barrier to uniform reversal across the cation planes, in meV per formula unit": {"r²SCAN+rVV10": 3.6, "PBEsol": -4.5, "LDA": -14.4, "HSE06": 4.7, "methods_agree_on_the_sign": "no among these, but the polar phase isn't kept in r²SCAN"}, "the barrier on the lowest free path found, in meV per formula unit": {"r²SCAN+rVV10": -56.9, "PBEsol": -55.8, "LDA": -53.9, "methods_agree_on_the_sign": "yes among these, but the polar phase isn't kept in r²SCAN", "note": "The two paths lead to different reversed states, by different routes, which the methods can rank differently. The two paths differ in kind, as only one has its rows in step at its top."}, "the polarisation that reverses by the tetragonal structure, in μC/cm²": {"r²SCAN+rVV10": -13.9, "PBEsol": -13.1, "LDA": -8.4, "methods_agree_on_the_sign": "yes among these, but the polar phase isn't kept in r²SCAN"}, "the polarisation that reverses across the cation planes, in μC/cm²": {"r²SCAN+rVV10": 13.4, "PBEsol": 12.9, "LDA": 9.6, "methods_agree_on_the_sign": "yes among these, but the polar phase isn't kept in r²SCAN"}}, "r²SCAN+rVV10_structure_at_the_top_with_the_layers_changing_roles": {"cell_A": [[10.831, 0.0, 0.0], [0.0, 9.876, 0.0], [0.0, 0.0, 10.103]], "fractional_positions": {"Al": "0.0326 0.0004 0.0099; 0.5433 0.5060 0.5112; 0.4748 0.7559 0.7735; 0.7163 0.5020 0.2707", "Hf": "0.0194 0.0017 0.5056; 0.9722 0.2418 0.2480; 0.9817 0.2360 0.7575; 0.0239 0.5108 0.9930; 0.0096 0.4990 0.5160; 0.9734 0.7507 0.2540; 0.9779 0.7594 0.7638; 0.2210 0.9985 0.2544; 0.2303 0.0022 0.7631; 0.2704 0.2504 0.0065; 0.2627 0.2408 0.5119; 0.2381 0.5082 0.7457; 0.2782 0.7452 0.9932; 0.2841 0.7408 0.5153; 0.5171 0.0105 0.0082; 0.5215 0.9860 0.5247; 0.4827 0.2488 0.7519; 0.5320 0.5131 0.9912; 0.4801 0.7419 0.2519; 0.7278 0.0018 0.2493; 0.7288 0.0014 0.7641; 0.7748 0.2521 0.0101; 0.7700 0.2498 0.5065; 0.7329 0.5108 0.7463; 0.7709 0.7402 0.0062; 0.7676 0.7418 0.4984", "W": "0.2082 0.5037 0.2600; 0.4771 0.2549 0.2780", "O": "0.1562 0.1380 0.1194; 0.0936 0.1339 0.3706; 0.1474 0.1329 0.6249; 0.0894 0.1206 0.8747; 0.0706 0.4032 0.1695; 0.1800 0.4007 0.4154; 0.0791 0.3937 0.6709; 0.1842 0.4042 0.9173; 0.1694 0.6229 0.1193; 0.0769 0.6107 0.3565; 0.1529 0.6284 0.6086; 0.1124 0.6441 0.8671; 0.0670 0.9029 0.1646; 0.1726 0.8868 0.4157; 0.0810 0.8953 0.6675; 0.1760 0.9004 0.9266; 0.4149 0.1508 0.1296; 0.3375 0.1366 0.3578; 0.3957 0.1126 0.6176; 0.3471 0.1174 0.8795; 0.3118 0.3766 0.1851; 0.4319 0.3585 0.4219; 0.3233 0.3460 0.6724; 0.4299 0.3567 0.9218; 0.4204 0.6342 0.0939; 0.3176 0.6259 0.3286; 0.4078 0.6021 0.5781; 0.3639 0.6259 0.8431; 0.3248 0.8622 0.1606; 0.4220 0.8547 0.4164; 0.3314 0.8449 0.6805; 0.4297 0.8569 0.9174; 0.6591 0.1294 0.1139; 0.5818 0.1383 0.3626; 0.6485 0.1259 0.6168; 0.5905 0.1305 0.8667; 0.5551 0.3795 0.1780; 0.6753 0.3974 0.4180; 0.5752 0.3966 0.6629; 0.6804 0.4006 0.9137; 0.6699 0.6050 0.1192; 0.5777 0.6121 0.3604; 0.6568 0.6190 0.5998; 0.6035 0.6495 0.8583; 0.5713 0.8966 0.1708; 0.6703 0.8998 0.4197; 0.5701 0.8779 0.6804; 0.6779 0.9041 0.9326; 0.9123 0.1160 0.1013; 0.8396 0.1211 0.3611; 0.9015 0.1158 0.6139; 0.8331 0.1394 0.8531; 0.8143 0.3627 0.1810; 0.9302 0.3462 0.4227; 0.8329 0.3616 0.6639; 0.9334 0.3540 0.9225; 0.9235 0.6390 0.0987; 0.8283 0.6188 0.3490; 0.9006 0.6255 0.6147; 0.8571 0.6180 0.8641; 0.8166 0.8474 0.1750; 0.9215 0.8527 0.4227; 0.8221 0.8526 0.6723; 0.9291 0.8729 0.9227"}}, "notes_on_the_results": {"doubts": ["In r²SCAN, the polar phase relaxed to a structure nearer to the Pbcn phase. It ended 0.12 Å rms from the pure Pbcn phase, with 0 atoms over 0.7 Å from its sites, and 1% of the way to the monoclinic phase.", "In r²SCAN+rVV10 the band by the tetragonal structure passes through a structure 24 meV per formula unit below both polar states. The barrier that is given counts from the start, and the climb out of that structure is larger.", "The free path reaches the same state as the route by the tetragonal structure over a lower top whose rows are also in step, so that band's barrier may be only an upper bound. The rest of the free path needn't be uniform, though.", "On the route with the layers changing roles none of HSE06's inner points lies above the start, so it's given no barrier.", "In LDA the band with the layers changing roles settled on another way than in r²SCAN+rVV10, so its top (25.2 meV per formula unit) isn't counted as this route's barrier.", "In PET-MAD the free path passes through a structure 32 meV per formula unit below both polar states. The barrier that is given counts from the start, and the climb out of that structure is larger.", "On the free path HSE06 has only a point at the r²SCAN+rVV10 top, and is much lower there. Its own top may lie elsewhere on that path and be higher."]}, "run_times": ["tighter r²SCAN+rVV10 relaxations of the phases in our DFT code, 15 runs (96 atoms): 73 to 129 s each on 8 vCPUs (AMD EPYC 9755, Intel Xeon 6975P-C).", "one route's r²SCAN+rVV10 relaxations and elastic bands in our DFT code, with starts and steps from PET-MAD, 4 runs (96 atoms): 1,247 to 1,650 s each on 8 vCPUs (AMD EPYC 9755).", "a search for paths with PET-MAD, and its r²SCAN+rVV10 saddles in our DFT code, 2 runs (96 atoms): 1,506 to 2,177 s each on 16 vCPUs (AMD EPYC 9755).", "r²SCAN+rVV10 single points in our DFT code, with a search for lower electronic states and Bader charges (96 atoms): 1,950 s on 8 vCPUs (AMD EPYC 9755).", "the phases, bands and saddle relaxed again in r²SCAN, in our DFT code, with steps from PET-MAD (96 atoms): 783 s on 8 vCPUs (AMD EPYC 9755).", "tighter r²SCAN relaxations of the phases in our DFT code (96 atoms): 290 s on 8 vCPUs (AMD EPYC 9755).", "r²SCAN single points in our DFT code, with a search for lower electronic states (96 atoms): 589 s on 8 vCPUs (AMD EPYC 9755).", "the phases, bands and saddle relaxed again in PBEsol, in our DFT code, with steps from PET-MAD (96 atoms): 1,753 s on 8 vCPUs (AMD EPYC 9755).", "tighter PBEsol relaxations of the phases in our DFT code (96 atoms): 272 s on 8 vCPUs (AMD EPYC 9755).", "PBEsol single points in our DFT code, with a search for lower electronic states (96 atoms): 271 s on 8 vCPUs (AMD EPYC 9755).", "the phases, bands and saddle relaxed again in LDA, in our DFT code, with steps from PET-MAD (96 atoms): 5,106 s on 8 vCPUs (AMD EPYC 9755).", "tighter LDA relaxations of the phases in our DFT code (96 atoms): 255 s on 8 vCPUs (AMD EPYC 9755).", "LDA single points in our DFT code, with a search for lower electronic states (96 atoms): 286 s on 8 vCPUs (AMD EPYC 9755).", "HSE06 single points in our DFT code, with a search for lower electronic states, 3 runs (96 atoms): 33 to 75 s each on one H100.", "r²SCAN+rVV10 single points in our DFT code, with a search for lower electronic states and Berry phases (96 atoms): 3,740 s on 8 vCPUs (AMD EPYC 9755).", "PBEsol single points in our DFT code, with a search for lower electronic states and Berry phases (96 atoms): 727 s on 8 vCPUs (AMD EPYC 9755).", "LDA single points in our DFT code, with a search for lower electronic states and Berry phases (96 atoms): 811 s on 8 vCPUs (AMD EPYC 9755).", "r²SCAN+rVV10 single points in our DFT code, with a search for lower electronic states, 2 runs (96 atoms): 342 to 457 s each on 8 vCPUs (AMD EPYC 9755)."]}